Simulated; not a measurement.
{"film": "amorphous Ga–Zn oxide (Ga:Zn = 2:1)", "defect": "two H in an oxygen vacancy", "method": "Plane-wave PAW DFT in VASP 6.6.1, with the potentials In_d, Ga_d_GW, Zn, O and H, at 450 eV, in a periodic amorphous cell of about 72 metal atoms, made self-consistent at the one k-point (¼, ¼, ¼). Each run begins with a rough one in PBEsol, which in a charged cell gives a BRMIX warning, as it starts from neutral atoms. Every run is a single point at a structure that r²SCAN relaxed in our DFT code, in a cell that a learned potential had quenched. A defect's structure is a minimum from a search about one site. It needn't be the lowest there, nor its charge the stable one. The cell has one defect for about 100 O, and a uniform background cancels any charge. Its O are matched to the perfect film's by the least movement, which also names any vacant site, and a distance from the defect is from the nearest of that site and its H. r²SCAN and LAK are meta-GGAs, and HSE06 is a screened hybrid. A quadrupole coupling, as NMR sees it, is C_Q = eQV_zz/h, where V_zz is the largest principal value in size of the electric field gradient at the nucleus, with the atoms at rest and no spin. η is that tensor's asymmetry, from 0 to 1, and near 1 the sign of C_Q means little. Q is 2.85783 for ²H, −25.58 for ¹⁷O, 772 for ¹¹⁵In, 107 for ⁷¹Ga and 122 for ⁶⁷Zn, in mb (Pyykkö, Mol. Phys. 116, 1328, 2018), the last good to 8%. The cores are frozen, so their polarisation is left out. The atoms described are any H, any hydroxyl's O, the nearest metal to any H on metal and, where electrons are trapped, the nearby metal or pair of metals whose spheres gain most s electrons in r²SCAN. Beside an H, those must also match the metals that hold the electrons in our DFT code. If that leaves no O or no metal, the most changed one is added, which is that within 4 Å whose 1s level the defect moves most, up or down. In, Ga and Zn count as bonded to O within 2.65, 2.35 and 2.5 Å, and to H within 2.45, 2.2 and 2.25, and H to O within 1.3. Sites with no such form, which can be most of them, give no value. Two sites that lead to one form count once, and a quantity is over those that have it in all its methods.", "film's_making": "The film is modelled by 8 cubic, periodic and stoichiometric cells of 168 atoms, with no surface and no hydrogen of their own. A learned potential cooled each from a melt, at 10 K/ps from 1,900 to 700 K, at no pressure. r²SCAN relaxed the cells to zero pressure, though a cube keeps a shear stress of about 1 GPa, and aged them: it put a vacancy (neutral, and +2) or a proton at each O, or a hydride beside each metal atom, relaxed, undid that and relaxed again, and kept any form that was over 0.04 eV lower with no O–O or metal–metal bond. A wider search can still find lower ones. A sputtered or ALD film isn't made so, and its structure may differ.", "known_errors": "Against PySCF's r²SCAN with all electrons in 11 small molecules, the gradients at In, Ga and Zn were on average 10 to 12% too small with the usual potentials, and 2 to 4% with semicore ones, which free the next s and p shells. With either they were about 4% too small at O, and 3% too large at H. In four cells of amorphous InGaZnO₄, semicore potentials raised In's by 10%, Ga's by 9% and Zn's by 4%. No value here is corrected for that. In five defects' cells with the usual potentials, a cutoff of 600 eV or four k-points moved an element's in r²SCAN by under 1% on average. No larger cell was tried, and no second code has repeated a film.", "lab_check": "Against seven measured couplings of Zn, Ga and O in crystalline oxides and hydroxides, r²SCAN's median miss was 20%, which misses our bar of 15%, LAK's 20% and HSE06's 18%. r²SCAN's were 20 to 26% too small at three Ga, 43% at the one Zn, and up to 17% too large at three O. With semicore potentials, which we tried afterwards, its median miss was 18%. We found none at In or H, or in a film.", "summary_of": "Quadrupole couplings", "density_g/cm³": 5.08, "cells": 8, "the size of ²H's C_Q at a hydroxyl's H at charge +2, in MHz": {"values": 8, "how_many_of_those_are_of_a_form_that": {"leaves a lasting rearrangement of the film": 4}, "mean": {"r²SCAN": 0.251, "LAK": 0.251, "HSE06": 0.252}, "standard_deviation": {"r²SCAN": 0.04, "LAK": 0.041, "HSE06": 0.04}, "least": {"r²SCAN": 0.179, "LAK": 0.176, "HSE06": 0.179}, "most": {"r²SCAN": 0.288, "LAK": 0.288, "HSE06": 0.289}}, "the size of ²H's C_Q at an H on metal at charge +2, in MHz": {"values": 8, "how_many_of_those_are_of_a_form_that": {"leaves a lasting rearrangement of the film": 4}, "mean": {"r²SCAN": 0.074, "LAK": 0.077, "HSE06": 0.076}, "standard_deviation": {"r²SCAN": 0.012, "LAK": 0.013, "HSE06": 0.012}, "least": {"r²SCAN": 0.057, "LAK": 0.059, "HSE06": 0.06}, "most": {"r²SCAN": 0.093, "LAK": 0.096, "HSE06": 0.095}, "mean_by_the_atom's_neighbours,_or_for_a_hydroxyl's_H_by_its_O's": {"Ga2 (4 values)": {"r²SCAN": 0.067, "LAK": 0.07, "HSE06": 0.07}, "GaZn (4 values)": {"r²SCAN": 0.081, "LAK": 0.084, "HSE06": 0.083}}}, "the size of ²H's C_Q at an H on metal at charge 0, in MHz": {"values": 16, "mean": {"r²SCAN": 0.078, "LAK": 0.082, "HSE06": 0.08}, "standard_deviation": {"r²SCAN": 0.012, "LAK": 0.012, "HSE06": 0.012}, "least": {"r²SCAN": 0.053, "LAK": 0.055, "HSE06": 0.055}, "most": {"r²SCAN": 0.096, "LAK": 0.1, "HSE06": 0.099}, "mean_by_the_atom's_neighbours,_or_for_a_hydroxyl's_H_by_its_O's": {"Ga (5 values)": {"r²SCAN": 0.077, "LAK": 0.08, "HSE06": 0.078}, "Ga2 (3 values)": {"r²SCAN": 0.094, "LAK": 0.097, "HSE06": 0.097}, "GaZn (7 values)": {"r²SCAN": 0.071, "LAK": 0.074, "HSE06": 0.074}}}, "the size of ¹⁷O's C_Q at a hydroxyl's O at charge +2, in MHz": {"values": 8, "how_many_of_those_are_of_a_form_that": {"leaves a lasting rearrangement of the film": 4}, "mean": {"r²SCAN": 6.06, "LAK": 6.09, "HSE06": 6.14}, "standard_deviation": {"r²SCAN": 1.08, "LAK": 1.0, "HSE06": 1.09}, "least": {"r²SCAN": 4.52, "LAK": 4.4, "HSE06": 4.66}, "most": {"r²SCAN": 7.81, "LAK": 7.61, "HSE06": 7.94}}, "the size of ¹⁷O's C_Q at the most changed O within 4 Å at charge 0, in MHz": {"values": 8, "mean": {"r²SCAN": 3.91, "LAK": 3.67, "HSE06": 4.06}, "standard_deviation": {"r²SCAN": 1.55, "LAK": 1.42, "HSE06": 1.61}, "least": {"r²SCAN": 2.17, "LAK": 2.02, "HSE06": 2.3}, "most": {"r²SCAN": 6.18, "LAK": 5.75, "HSE06": 6.43}}, "the size of ⁷¹Ga's C_Q at the nearest metal to an H on metal at charge +2, in MHz": {"values": 7, "how_many_of_those_are_of_a_form_that": {"leaves a lasting rearrangement of the film": 4}, "mean": {"r²SCAN": 17.8, "LAK": 17.9, "HSE06": 18.4}, "standard_deviation": {"r²SCAN": 6.4, "LAK": 6.5, "HSE06": 6.7}, "least": {"r²SCAN": 9.9, "LAK": 9.8, "HSE06": 10.1}, "most": {"r²SCAN": 24.8, "LAK": 25.1, "HSE06": 26.0}, "mean_by_the_atom's_neighbours,_or_for_a_hydroxyl's_H_by_its_O's": {"3 O and 1 H (4 values)": {"r²SCAN": 19.3, "LAK": 19.4, "HSE06": 19.9}, "4 O and 1 H (3 values)": {"r²SCAN": 15.8, "LAK": 16.0, "HSE06": 16.4}}}, "the size of ⁷¹Ga's C_Q at the nearest metal to an H on metal at charge 0, in MHz": {"values": 15, "mean": {"r²SCAN": 19.8, "LAK": 19.7, "HSE06": 20.2}, "standard_deviation": {"r²SCAN": 6.8, "LAK": 6.8, "HSE06": 6.8}, "least": {"r²SCAN": 7.3, "LAK": 7.2, "HSE06": 7.5}, "most": {"r²SCAN": 34.5, "LAK": 34.3, "HSE06": 35.0}}}